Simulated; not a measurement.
{"formula": "Ca2Rh", "space_group": "I4/mmm", "property": "relaxed structure and formation energy", "method": {"name": "r²SCAN+rVV10", "program": "dft", "known_error": "On layered crystals in our tests, it missed measured formation enthalpies by 0.08 eV per atom and volumes by 1.9% on average. Its competing phases and elements may have used any of our builds. Put on one zero, their energies agreed within 0.13 meV per atom in nine of ten, but about one magnetic run in fifty ended in another state."}, "notes": ["A learned potential took the relaxation's first steps, and DFT finished it. No distortion of lower symmetry was looked for, except any that an order of spins or orbitals brings, so the crystal may be unstable against one.", "The hull is built from a list of measured and predicted phases of these elements, in the same method. Most of those were relaxed by a learned potential and then loosely by DFT, which in a few left the potential's cell as it was.", "In our tests the cohesive energies of 22 transition metals missed by 0.4 eV per atom on average, and a compound carries its elements' errors in proportion.", "The states at the Fermi level are averaged over about 0.1 eV.", "The formation energy is relative to fcc Ca and fcc Rh."], "values": {"formation_energy_eV_per_atom": -0.279, "energy_above_hull_meV_per_atom": 40, "cohesive_energy_eV_per_atom": 3.7, "band_gap_eV": 0.0, "states_at_fermi_level_per_eV_per_atom": 0.49, "unenhanced_sommerfeld_coefficient_mJ_per_K2_per_mol_of_atoms": 1.15, "density_g_per_cm3": 3.83, "volume_Å3_per_atom": 26.48, "magnetic_order": "none", "dimensions_of_bonding": 2, "is_polar": false, "nearest_neighbours_Å": {"Ca–Rh": 2.94}, "neighbours": {"Ca": "4 Rh at 2.94 Å and 5 Ca (1 at 3.29 and 4 at 3.44 Å)", "Rh": "8 Ca at 2.94 Å [cube]"}, "shortest_distances_of_other_pairs_Å": {"Rh–Rh": 3.44}, "lowest_mixture_of_other_formulas": [{"formula": "Ca5Rh2", "space_group": "C2/c", "share_of_atoms": 0.875, "formation_energy_eV_per_atom": -0.304, "structure_is_from": "Alexandria"}, {"formula": "CaRh2", "space_group": "P6_3/mmc", "share_of_atoms": 0.125, "formation_energy_eV_per_atom": -0.424, "structure_is_by_analogy": true}], "energy_above_that_mixture_meV_per_atom": 40}, "structure": {"cell": {"a": 3.441, "c": 13.415}, "sites": [["Ca", "4e", 0, 0, 0.3775], ["Rh", "2a", 0, 0, 0]], "relaxed_in": "r²SCAN+rVV10", "before_relaxation": {"source": "a calculated one from the Alexandria database", "space_group": "I4/mmm", "cell": {"a": 3.494, "c": 13.277}, "sites": [["Ca", "4e", 0, 0, 0.376], ["Rh", "2a", 0, 0, 0]]}}, "notes_on_the_results": {"notes": ["The strongest bonds, judged by their lengths, form layers, and the shortest contact between those is Ca–Ca at 4.20 Å.", "Another structure of this formula, one from Alexandria in space group I4/mcm, lies 23 meV per atom below the crystal. That structure has a formation energy of −0.302 eV per atom and 25.3 Å³ per atom, and is listed with 6 atoms in its primitive cell. On its own mesh of k-points, that structure's gap is zero in r²SCAN+rVV10.", "The relaxed crystal is itself among the listed phases, one built by analogy with a form of Mg₂Rh.", "No lower state came from starting with parallel spins."]}, "run_times": {"relaxation_and_ground_state": ["The learned potential PET-MAD, first guess at the structure, which DFT may not use (3 atoms): 9 s on 4 vCPUs (AMD EPYC).", "r²SCAN+rVV10 single point, 4 runs (3 atoms): from 8 s (400 k-points, light settings) to 12 s (400 k-points, spin-polarised, light settings) on 4 vCPUs (Intel Xeon), summing to 42 s.", "r²SCAN+rVV10 relaxation (3 atoms, 512 k-points, 7 steps): 16 s on 4 vCPUs (Intel Xeon).", "r²SCAN+rVV10 relaxation (3 atoms, 2,700 k-points, 5 steps): 10 s on 16 vCPUs (Intel Xeon).", "r²SCAN+rVV10 single point with band energies (3 atoms, 512 k-points, bands at 255 k-points): 18 s on 4 vCPUs (Intel Xeon).", "Together these used 8.3 vCPU-minutes."]}}